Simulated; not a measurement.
{"formula": "Er2RhSi3", "space_group": "P6_3/mmc", "property": "plasma frequency and Fermi velocity", "method": {"name": "r²SCAN", "program": "Our DFT code and BoltzTraP2 26.3.1", "known_error": "In our tests on 28 metals, its plasma frequencies missed the measured ones by 13% in the median and were mostly too high, most of all in the magnets Fe and FeSn, at 1.7 and 2.6 times the measured."}, "notes": ["BoltzTraP2 interpolated the bands from 270 irreducible k-points. The sums over the Fermi surface are at 300 K, without spin–orbit coupling. The plasma frequency is Drude's, unscreened. All electrons are taken to have one mean free path λ, which isn't calculated. Correlations that make electrons heavier are left out.", "The remaining notes are on the crystal's structure and ground state.", "Er is calculated as trivalent, with its 4f electrons held in the core, so their moment and levels are left out. Its PAW file is pslibrary's, regenerated with an added f projector that was set by agreement with VASP."], "values": {"plasma_frequency_eV": 2.81, "rms_fermi_velocity_1e5_m_per_s": 4.87, "resistivity_times_mean_free_path_1e-16_ohm_m2": 32.6, "lowest_plasma_frequency_eV": 2.8, "highest_plasma_frequency_eV": 2.84, "resistivity_times_mean_free_path_along_best_axis_1e-16_ohm_m2": 29.1, "resistivity_times_mean_free_path_along_worst_axis_1e-16_ohm_m2": 34.7}, "structure": {"cell": {"a": 8.1, "c": 7.794}, "sites": [["Er", "2b", 0, 0, 0.25], ["Er", "6h", 0.4917, 0.9834, 0.25], ["Rh", "4f", "1/3", "2/3", 0.5321], ["Si", "12k", 0.167, 0.334, 0.5005]], "relaxed_in": "r²SCAN", "starting_structure": "a measured one from the Crystallography Open Database"}, "ground_state": {"method": "r²SCAN", "program": "our DFT code", "energy_above_hull_meV_per_atom": 0, "magnetic_order_without_4f_moments": "none"}, "notes_on_the_results": {"notes": ["The plasma frequency is 2.80 eV in the ab plane and 2.84 along c, with a root mean square of 2.81. On their own k-mesh, these sums have 0.24 states per eV and atom at the Fermi level.", "The resistivity times λ is 34.7 × 10⁻¹⁶ Ω m² in the ab plane and 29.1 along c, with a harmonic mean of 32.6."]}, "run_times": {"this_property": ["Our DFT code, r²SCAN single point with band energies, 7 runs (24 atoms, 5×5×5 k-mesh): from 12 s (bands at 28 k-points) to 47 s (bands at 320 k-points) on 16 vCPUs (AMD EPYC), summing to 3.9 min.", "BoltzTraP2, band interpolation and Boltzmann transport, 4 runs (24 atoms, 7 bands): from 2 s (28 irreducible k-points) to 4 s (270 irreducible k-points) on 4 vCPUs (Intel Xeon), summing to 13 s.", "Together these used 64 vCPU-minutes."]}}